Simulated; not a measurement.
{"formula": "CsCaDyBr6", "space_group": "P-31c", "property": "relaxed structure and formation energy", "method": {"name": "r²SCAN+rVV10", "program": "our DFT code"}, "notes": ["A learned potential took the relaxation's first steps, and DFT finished it. No distortion of lower symmetry was looked for, except any that an order of spins or orbitals brings, so the crystal may be unstable against one.", "The hull is built from a list of measured and predicted phases of these elements, in the same method. Most of those were relaxed by a learned potential and then loosely by DFT, which in a few left the potential's cell as it was.", "Our list of phases has no other structure of this formula, so none was compared.", "Dy is calculated as trivalent, with its 4f electrons held in the core, so their moment and levels are left out. Its PAW file is pslibrary's, regenerated with an added f projector that was set by agreement with VASP.", "Holding 4f in the core leaves false steps in formation energy from one lanthanide to the next. The energy above the hull mostly cancels these steps. A frozen 4f shell overstates the lanthanides' contraction. In our r²SCAN tests against measured cells, insulators' volumes were typically 2% too large with Pr or Nd and 1 to 2% too small with Dy to Tm, against 0.5% too large with Y, La or Lu.", "The gap in r²SCAN+rVV10 is usually too narrow, but the 4f levels that are left out, above all Pr's and Tb's, can really lie inside a wide gap, and make the real one narrower still."], "values": {"formation_energy_eV_per_atom": -2.181, "energy_above_hull_meV_per_atom": 31, "band_gap_eV": 5.22, "gap_is_direct": false, "least_direct_gap_eV": 5.23, "density_g_per_cm3": 3.74, "volume_Å3_per_atom": 40.22, "magnetic_order_without_4f_moments": "none", "dimensions_of_bonding": 3, "is_polar": false, "nearest_neighbours_Å": {"Dy–Br": 2.79, "Ca–Br": 2.88, "Cs–Br": 3.56}, "neighbours": {"Cs": "6 Br at 3.56 Å [CsBr₆ octahedron, angles 87 to 93°]", "Ca": "6 Br at 2.88 Å [CaBr₆ octahedron, angles 81 to 99°]", "Dy": "6 Br at 2.79 Å [DyBr₆ octahedron, angles 84 to 100°]", "Br": "1 Dy at 2.79 Å, 1 Ca at 2.88 Å and 1 Cs at 3.56 Å"}, "lowest_mixture_of_other_formulas": [{"formula": "Cs3Dy2Br9", "space_group": "R-3c", "share_of_atoms": 0.389, "formation_energy_eV_per_atom": -2.173, "structure_is_by_analogy": true}, {"formula": "CaBr2", "space_group": "R-3m", "share_of_atoms": 0.333, "formation_energy_eV_per_atom": -2.298, "structure_is_from": "Alexandria"}, {"formula": "CsDy2Br7", "space_group": "Pnma", "share_of_atoms": 0.278, "formation_energy_eV_per_atom": -2.162, "structure_is_by_analogy": true}], "energy_above_that_mixture_meV_per_atom": 31}, "structure": {"cell": {"a": 7.398, "c": 15.271}, "sites": [["Cs", "2b", 0, 0, 0], ["Ca", "2c", "1/3", "2/3", 0.25], ["Dy", "2d", "2/3", "1/3", 0.25], ["Br", "12i", 0.009, 0.3851, 0.6423]], "relaxed_in": "r²SCAN+rVV10", "before_relaxation": {"source": "a calculated one from the Alexandria database", "space_group": "P-31c", "cell": {"a": 7.499, "c": 16.05}, "sites": [["Cs", "2b", 0, 0, 0], ["Ca", "2c", "1/3", "2/3", 0.25], ["Dy", "2d", "2/3", "1/3", 0.25], ["Br", "12i", 0.0103, 0.383, 0.6475]]}}, "notes_on_the_results": {"notes": ["Through its 6 Br, Ca shares edges with 3 Dy. Through its 6 Br, Dy shares edges with 3 Ca. That count leaves out Cs.", "The formation energy is relative to bcc Cs, fcc Ca, hcp Dy (taken without spin, though weak 5d moments would lower that metal by about 20 meV per atom in r²SCAN with 4f frozen) and solid Br₂.", "The CaBr₂ in the mixture lies 7 meV per atom below a measured form, which is in space group Pnnm (COD 4031227).", "The relaxed crystal is itself among the listed phases, one from Alexandria.", "No moments survive from a start with parallel spins.", "The band gap is indirect, from M to a point near k = (0.29, 0.29, 0.44). The least direct gap lies at M. Here k is in the reciprocal axes of the conventional cell."], "on_the_method": {"known_error": "On compounds with a large volume per atom in our tests, it missed measured formation enthalpies by 0.06 eV per atom and volumes by 1.7% on average. Its competing phases and elements may have used any of our builds. Put on one zero, their energies agreed within 0.13 meV per atom in nine of ten, but about one magnetic run in fifty ended in another state."}}, "run_times": {"relaxation_and_ground_state": ["The learned potential PET-OMat, first guess at the structure, which DFT may not use (18 atoms): 15 s on 4 vCPUs (Intel Xeon).", "Our DFT code, r²SCAN+rVV10 single point (18 atoms, 18 k-points, spin-polarised): 54 s on 4 vCPUs (Intel Xeon).", "Our DFT code, r²SCAN+rVV10 relaxation, 2 runs (18 atoms): 12 s (75 k-points, 2 steps) and 25 s (18 k-points, 8 steps) on 16 vCPUs (Intel Xeon).", "Our DFT code, r²SCAN+rVV10 single point with band energies, 2 runs (18 atoms, 18 k-points): 10 s (bands at 30 k-points) and 16 s (bands at 36 k-points) on 16 vCPUs (Intel Xeon).", "Together these used 21 vCPU-minutes."]}}